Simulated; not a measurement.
{"formula": "Sc3Sb2Te", "space_group": "Immm", "property": "a calculation that gave no result", "of": {"calculation": "a search for hops corrected by DFT", "settings": {"ion": "Sc", "by": "interstitial", "directions": 3}}, "method": {"name": "a search for hops corrected by DFT, for the crystal as relaxed in r²SCAN+rVV10", "program": "UPET 0.3.1, and the DFT code"}, "caution": "The crystal's structure or ground state is in some doubt; see the notes after the results.", "structure": {"cell": {"a": 4.144, "b": 5.854, "c": 12.445}, "sites": [["Sc", "2a", 0, 0, 0], ["Sc", "4i", 0, 0, 0.3267], ["Sb", "4j", 0.5, 0, 0.1648], ["Te", "2d", 0.5, 0, 0.5]], "relaxed_in": "r²SCAN+rVV10", "starting_structure": "a calculated one from the Alexandria database"}, "ground_state": {"method": "r²SCAN+rVV10", "program": "dft", "energy_above_hull_meV_per_atom": 14, "magnetic_order": "none"}, "notes_on_the_results": {"notes": ["No barrier is given for interstitial Sc in all three directions, since one candidate hop's saddle wasn't reached or wasn't sought, and the learned potential's rough energy halfway along it, 0.36 eV in this supercell, leaves open that this hop gives a lower path, once 0.18 eV is allowed for that energy's error. The search ran in the learned potential PET-MAD, in a supercell of 48 atoms that repeats every 10.1 Å, with the crystal's lattice held. The interstitial is neutral, since the crystal is a metal. As the potential relaxes it in this supercell, without DFT, the interstitial can rest in several forms. Form A is at (0.50, 0.23, 0.34), with 1 Te at 2.64 Å, 3 Sb at 2.65 Å and 4 Sc at 2.86 to 2.93 Å. Form B, which is 0.10 eV higher, is at (0.50, 0.29, 0.00), with 2 Te at 2.66 Å, 2 Sb at 2.68 Å and 4 Sc at 2.90 to 2.96 Å. Form C, which is 0.23 eV higher, is a pair of Sc atoms 2.68 Å apart that share one Sc2 site. Form D, which is 0.55 eV higher, is at (0.19, 0.14, 0.40), with 2 Te at 2.61 to 3.00 Å, 2 Sb at 2.67 to 3.02 Å and 2 Sc at 2.54 to 2.93 Å. In r²SCAN+rVV10, form A is the lowest, and form C is 0.09 eV higher and form B is 0.09 eV higher. Energies are counted from the interstitial's lowest form, and the potential's values, in the same supercell, are in brackets. Those values, all of the potential's other figures below and the lengths of the hops come from structures that the potential relaxed and DFT didn't. The interstitial's hops calculated in r²SCAN+rVV10 are one from form A to form B, in which 2 atoms move together, by 2.61 and 2.50 Å, with its saddle at 0.40 eV (0.55); one from form A to form B, in which 2 atoms move together, by 2.66 and 2.54 Å, at 0.52 eV (0.56). The potential's own energies, on structures that it relaxed and DFT didn't, give 0.56 eV in this supercell. Taken as they stand, DFT's give a path in all three directions at 0.52 eV. That figure is at best an upper limit, and doesn't count as a value. The path also needs 1 other kind of hop, with a lower saddle, which only the potential calculated. DFT starts each form from the potential's structure, and can relax it into another, so two forms with one energy in DFT may have become the same. In the supercell the potential has 0.56 eV for the saddle that limits its own easiest path, and on the same structures, with no atom moved, a second potential, PET-OMat, has 0.58 eV.", "The remaining notes are on the crystal's structure and ground state.", "The crystal lies 14 meV per atom above another structure of this formula, one built by analogy with a form of Sc₃P₂Te, in space group P6_3/mmc."]}, "run_times": {"this_calculation": ["The learned potential PET-MAD, relaxations and nudged elastic bands for an interstitial's hops, then single points of the smaller cell in PET-OMat (49 atoms, at least 25 paths, minima and saddles relaxed again with 289 atoms): 67 min on 16 vCPUs (AMD EPYC).", "The learned potential PET-MAD, finite-difference Hessian to precondition DFT's steps, 5 runs (49 atoms): 35 to 40 s each on 4 vCPUs (AMD EPYC), summing to 3.1 min.", "r²SCAN+rVV10 single point, 10 runs (49 atoms, 48 k-points): 54 to 98 s each on 16 vCPUs (AMD EPYC), summing to 12 min.", "Together these used 21 vCPU-hours."]}}